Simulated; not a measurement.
{"formula": "NaBrO2·3H2O", "space_group": "P-1", "property": "effective masses", "method": {"name": "r²SCAN+rVV10 without spin–orbit coupling or phonons, as the bare bands' conductivity masses, averaged over each edge's carriers at 300 K", "program": "The DFT code and BoltzTraP2 26.3.1", "known_error": "We have no test on bands as narrow as its holes', whose masses depend strongly on the functional, and whose real carriers often hop as small polarons, while in our tests the electrons' masses of 12 semiconductors were 8% off HSE06's."}, "notes": ["A carrier's mass is the harmonic mean over directions.", "The distance to the next band is the least at one k-point, among the states within 0.1 eV of the edge.", "Values are capped at 50 mₑ. A heavier mass is only rough, and the interpolation's noise can make it far too light.", "Coordinates of k are in the reciprocal axes of the conventional cell.", "The remaining notes are on the crystal's structure and ground state.", "The gap in r²SCAN+rVV10 is typically 20 to 30% too narrow, by our tests."], "values": {"electron_mass_mₑ": 1.5, "electron_masses_by_direction_mₑ": {"at 5° from a": 0.56, "at 15° from b": 6.4, "normal to the ab plane": "over 50"}, "electron_density_of_states_mass_mₑ": 3.9, "effective_density_of_conduction_states_at_300_K_per_cm3": 1.9e+20, "conduction_bottom_at": "zone-boundary point k = (0.5, 0, −0.5)", "distance_to_the_next_conduction_band_eV": 0.09, "hole_mass_mₑ": 5.5, "hole_masses_by_direction_mₑ": {"at 6° from the normal to the ac plane": 3.1, "at 4° from [10−1]": 6.2, "at 24° from [101]": 15}, "hole_density_of_states_mass_mₑ": 5.2, "effective_density_of_valence_states_at_300_K_per_cm3": 3e+20, "valence_top_at": "zone-boundary point k = (0, 0.5, 0)", "distance_to_the_next_valence_band_eV": 0.19}, "structure": {"cell": {"a": 5.262, "b": 6.392, "c": 8.77, "alpha": 72.18, "beta": 86.57, "gamma": 69.93}, "sites": [["Na", "2i", 0.2313, 0.0455, 0.0993], ["H", "2i", 0.0929, 0.9233, 0.6491], ["H", "2i", 0.1197, 0.8264, 0.4326], ["H", "2i", 0.2009, 0.1712, 0.7613], ["H", "2i", 0.2412, 0.5947, 0.0635], ["H", "2i", 0.3036, 0.3721, 0.7611], ["H", "2i", 0.3646, 0.7283, 0.9167], ["Br", "2i", 0.3728, 0.3376, 0.3804], ["O", "2i", 0.0097, 0.9259, 0.3336], ["O", "2i", 0.2181, 0.7523, 0.99], ["O", "2i", 0.3005, 0.6521, 0.6168], ["O", "2i", 0.3184, 0.2116, 0.8216], ["O", "2i", 0.3235, 0.3185, 0.1934]], "relaxed_in": "r²SCAN+rVV10", "starting_structure": "a calculated one from the Materials Project"}, "ground_state": {"method": "r²SCAN+rVV10", "program": "dft", "energy_above_hull_meV_per_atom": 70, "magnetic_order": "none"}, "notes_on_the_results": {"notes": ["Electrons, whose edge lies at the zone-boundary point k = (0.5, 0, −0.5): 0.56 mₑ at 5° from a, 6.37 at 15° from b and 280 normal to the ab plane, with a harmonic mean of 1.55. Their density-of-states mass, with all bands and valleys, is 3.86 mₑ. At the edge's own wavevector, the next band lies 0.30 eV higher. Among the states within 0.1 eV of the edge, that vertical distance falls to about 0.09 eV."]}, "run_times": {"this_property": ["r²SCAN+rVV10 single point with band energies, 5 runs (26 atoms, 48 k-points): from 11 s (bands at 122 k-points) to 14 s (bands at 320 k-points) on 16 vCPUs (AMD EPYC), summing to 63 s.", "BoltzTraP2, band interpolation and Boltzmann transport (26 atoms, 4 bands, 652 irreducible k-points): 15 s on 4 vCPUs (AMD EPYC).", "Together these used 18 vCPU-minutes."]}}